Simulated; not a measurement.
{"formula": "CaGa2O4", "space_group": "Fd-3m", "property": "effective masses", "method": {"name": "r²SCAN without spin–orbit coupling or phonons, as the bare bands' conductivity masses, averaged over each edge's carriers at 300 K", "program": "The DFT code and BoltzTraP2 26.3.1", "known_error": "We have no test on bands as narrow as its holes', whose masses depend strongly on the functional, and whose real carriers often hop as small polarons, while in our tests the electrons' masses of 12 semiconductors were 8% off HSE06's."}, "notes": ["The distance to the next band is the least at one k-point, among the states within 0.1 eV of the edge.", "The remaining notes are on the crystal's structure and ground state.", "The gap in r²SCAN is typically 20 to 30% too narrow, by our tests."], "values": {"electron_mass_mₑ": 0.32, "electron_density_of_states_mass_mₑ": 0.32, "effective_density_of_conduction_states_at_300_K_per_cm3": 4.5e+18, "conduction_bottom_at": "Γ", "distance_to_the_next_conduction_band_eV": 2.85, "hole_mass_mₑ": 5.3, "hole_density_of_states_mass_mₑ": 14, "effective_density_of_valence_states_at_300_K_per_cm3": 1.3e+21, "valence_top_at": "X", "distance_to_the_next_valence_band_eV": 0.0}, "structure": {"origin_choice": 2, "cell": {"a": 8.689}, "sites": [["Ca", "8a", 0.125, 0.125, 0.125], ["Ga", "16d", 0.5, 0.5, 0.5], ["O", "32e", 0.2685, 0.2685, 0.2685]], "relaxed_in": "r²SCAN", "starting_structure": "a calculated one from the Open Quantum Materials Database"}, "ground_state": {"method": "r²SCAN", "program": "dft", "energy_above_hull_meV_per_atom": 93, "magnetic_order": "none"}, "notes_on_the_results": {"notes": ["Two bands meet at the valence top, to within 5 meV.", "The remaining notes are on the crystal's structure and ground state.", "The crystal lies 93 meV per atom above another structure of this formula, a measured one (COD 2002270) in space group Pna2_1."]}, "run_times": {"this_property": ["r²SCAN single point with band energies, 3 runs (14 atoms, 4×4×4 k-mesh): from 8 s (bands at 14 k-points) to 13 s (bands at 63 k-points) on 4 vCPUs (Intel Xeon), summing to 34 s.", "r²SCAN single point with band energies, 3 runs (14 atoms, 4×4×4 k-mesh): from 5 s (bands at 123 k-points) to 11 s (bands at 320 k-points) on 16 vCPUs (AMD EPYC), summing to 23 s.", "BoltzTraP2, band interpolation and Boltzmann transport (14 atoms, 10 bands, 180 irreducible k-points): 13 s on 4 vCPUs (AMD EPYC).", "Together these used 9.3 vCPU-minutes."]}}